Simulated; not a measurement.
{"formula": "CuP4S3I", "space_group": "Cmce", "property": "orbital make-up of the electronic states", "method": {"name": "r²SCAN+rVV10, with Löwdin's projections of the states", "program": "our DFT code", "known_error": "In our tests on 61 crystals, our DFT code and VASP agreed within 0.05 eV on a centre and 1 point on a share nine times in ten, but another choice of orbitals often changes a share by 10 to 60% of itself, and typically moves a centre by 0.1 eV, or by 0.3 for an early metal's d and 0.7 for a metal's p."}, "notes": ["Our DFT code projects the states on free atoms' orbitals, made orthogonal by Löwdin's method, and our own script averages over energy, so counts and shares are approximate.", "A shell's centre is the mean energy of the middle 80% of its filled states, over all its element's atoms, and its marks are the means around their 10% and 90% points. Its count includes its share of the bonds, so a formally empty shell has one too.", "Energies are from the valence-band top, and states are counted down to −12 eV, or −17 for P 3p, S 3p and I 5p. A shell may have gaps between its marks, so its centre is a mean and needn't be a level. Weight in a distant band can pull a mark far out, and the centre too.", "The shares of the highest filled and the lowest empty state are means over any states that are degenerate with them. Those within 0.3 eV can differ, since a flatter band nearby can outweigh that state.", "The rest of the states lies in shells that aren't named, such as most elements' outer s, or in no orbital, as between the atoms. Most metals' empty p shells aren't projected on, so their neighbours' counts and shares take in part of that weight.", "These states are calculated without spin–orbit coupling, which would split I 5p.", "The remaining notes are on the crystal's structure and ground state.", "r²SCAN binds monovalent Cu in halides too weakly against divalent Cu and the metal, by 0.3 to 0.5 eV for each Cu atom in our tests against measurement. So it makes the real CuCl, CuBr and CuI unstable, and halides with less Cu too stable.", "r²SCAN+rVV10 puts Cu's and Ag's filled d levels too high, so such a compound's gap is typically 0.6 to 1.1 eV too narrow, and can close."], "values": {"filled_shells": {"Cu 3d": {"electrons_per_atom": 9.7, "centre_eV": -2.07, "lower_mark_eV": -3.5, "upper_mark_eV": -0.7}, "P 3p": {"electrons_per_atom": 3.2, "centre_eV": null, "lower_mark_eV": null, "upper_mark_eV": -1.3}, "S 3p": {"electrons_per_atom": 4.3, "centre_eV": null, "lower_mark_eV": null, "upper_mark_eV": -1.5}, "I 5p": {"electrons_per_atom": 5.5, "centre_eV": -2.02, "lower_mark_eV": -3.9, "upper_mark_eV": -0.4}}, "shares_within_0.3_eV_of_the_valence_band_top_percent": {"I 5p": 39, "Cu 3d": 33, "P 3p": 16, "S 3p": 7, "the rest": 6}, "shares_within_0.3_eV_of_the_conduction_band_bottom_percent": {"S 3p": 37, "P 3p": 30, "I 5p": 3, "Cu 3d": 1, "the rest": 29}, "shares_of_the_highest_filled_state_percent": {"I 5p": 48, "Cu 3d": 28, "P 3p": 13, "S 3p": 8, "the rest": 3}, "shares_of_the_lowest_empty_state_percent": {"S 3p": 36, "P 3p": 30, "I 5p": 4, "Cu 3d": 1, "the rest": 30}}, "structure": {"cell": {"a": 7.797, "b": 21.595, "c": 10.322}, "sites": [["Cu", "8d", 0.1979, 0, 0], ["P", "8f", 0, 0.1228, 0.2811], ["P", "8f", 0, 0.2211, 0.5296], ["P", "16g", 0.1431, 0.0835, 0.4544], ["S", "8f", 0, 0.2179, 0.3241], ["S", "16g", 0.2072, 0.1605, 0.5673], ["I", "8f", 0, 0.0347, 0.8092]], "relaxed_in": "r²SCAN+rVV10", "starting_structure": "a calculated one from the Materials Project"}, "ground_state": {"method": "r²SCAN+rVV10", "program": "our DFT code", "energy_above_hull_meV_per_atom": 12, "magnetic_order": "none"}, "notes_on_the_results": {"notes": ["Part of P 3p lies far down, among the s bands, which pull its lower mark down to −11.9 eV, and can pull its centre too, which comes out at −4.58 eV, so neither is given as a value.", "Part of S 3p lies far down, among the s bands, which pull its lower mark down to −8.6 eV, and can pull its centre too, which comes out at −3.85 eV, so neither is given as a value."]}, "run_times": {"this_property": ["Our DFT code, r²SCAN+rVV10 single point with density of states (36 atoms, 48 k-points, 384-point k-mesh for the density of states): 2.4 min on 16 vCPUs (AMD EPYC)."]}}